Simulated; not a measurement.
{"formula": "CoPd2Te4", "space_group": "C2/m", "property": "magnetic ordering temperature, exchange couplings and magnons", "method": {"name": "r²SCAN linear response, with a classical Monte Carlo", "program": "The DFT code and UppASD 6.0.2"}, "notes": ["The spins are turned slightly, with all the electrons free to relax, and the energy is mapped on E = −Σ J e·e over pairs of unit vectors, so a positive J favours parallel spins.", "The Curie–Weiss temperature is much rougher than an ordering temperature, and can have the wrong sign where couplings compete.", "A coupling's neighbours are the number of such pairs that an atom of its first site has, on average.", "The values leave out spin–orbit coupling.", "The remaining notes are on the crystal's structure and ground state.", "r²SCAN can give a metal moments that are too large, or that the real one lacks, and can choose the wrong order."], "caution": "Some of these results are doubtful; see the notes after them.", "structure": {"cell": {"a": 12.913, "b": 4.116, "c": 6.971, "beta": 121.99}, "sites": [["Co", "2a", 0, 0, 0], ["Pd", "4i", 0.2584, 0, 0.2741], ["Te", "4i", 0.1124, 0, 0.4463], ["Te", "4i", 0.3756, 0, 0.0346]], "relaxed_in": "r²SCAN", "starting_structure": "a calculated one from the Alexandria database"}, "values": {"neel_temperature_K": 171, "mean_field_temperature_K": 194, "curie_weiss_temperature_K": 97, "model_keeps_the_order": true, "magnon_bandwidth_meV": 102, "mean_spins_with_what_they_induce_μB": {"Co": 1.39}, "chief_couplings": [{"pair": "Co–Co", "distance_Å": 4.12, "neighbours": 2, "spins": "parallel", "J_meV": 3.11}, {"pair": "Co–Co", "distance_Å": 6.78, "neighbours": 4, "spins": "parallel", "J_meV": 1.39}, {"pair": "Co–Co", "distance_Å": 6.84, "neighbours": 4, "spins": "opposed", "J_meV": -1.61}, {"pair": "Co–Co", "distance_Å": 8.1, "neighbours": 4, "spins": "opposed", "J_meV": 0.97}, {"pair": "Co–Co", "distance_Å": 8.93, "neighbours": 4, "spins": "parallel", "J_meV": 4.81}, {"pair": "Co–Co", "distance_Å": 8.98, "neighbours": 4, "spins": "opposed", "J_meV": -1.47}, {"pair": "Co–Co", "distance_Å": 13.27, "neighbours": 4, "spins": "opposed", "J_meV": -1.52}]}, "ground_state": {"method": "r²SCAN", "program": "dft", "energy_above_hull_meV_per_atom": 59, "magnetic_order": "antiferromagnetic"}, "notes_on_the_results": {"notes": ["In this calculation it is a metal.", "All of one atom's couplings add up to: Co +50.1 meV. In such a sum each counts as positive where it favours this order. The model fades them out between 12 and 24 Å, and each sum is of the faded ones, though the chief couplings are given whole. In the model, parallel spins lie 12 meV per spin above this order, with the structure held.", "In the model this order is stable against every small turn, so no spiral, canting or other order lies lower.", "The magnons are from linear spin-wave theory without anisotropy, and long waves travel at 34 km/s in the fastest direction and 18 in the slowest. But the long waves depend too much on distant couplings for that to be given as a value. The higher magnons would be broadened by the electrons' spin flips.", "The response is on a k-mesh of 288 points, with a smearing of 0.1 eV.", "A metal's distant couplings converge slowly. In our test on 142 metals of up to 16 atoms, by the force theorem, a k-mesh 1.5 times as fine, with the couplings faded out by 36 Å, changed the mean-field temperature by a median 1%. It changed those stiffnesses and magnon speeds that we would give as values by a median 3%, and one in ten by over 14%, and it reversed the order's stability against small turns in 9 of the metals."]}, "run_times": {"this_property": ["r²SCAN single point (14 atoms, 54 k-points, spin-polarised, light settings): 19 s on 4 vCPUs (Intel Xeon).", "r²SCAN single point with exchange couplings (14 atoms, 288 k-points, spin-polarised): 13 min on 16 vCPUs (Intel Xeon).", "UppASD, classical Heisenberg Monte Carlo temperature scan with the model's ground state and spin waves (2 spins and 356 couplings per cell, supercells of some thousands of spins): 3.4 min on 2 vCPUs (AMD EPYC).", "Together these used 3.6 vCPU-hours."]}}